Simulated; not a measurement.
{"reaction": "[Zn(NH₂OH)(H₂O)₅]²⁺ + NH₂OH ⇌ [Zn(NH₂OH)₂(H₂O)₄]²⁺ + H₂O", "what": "Binding of NH₂OH, to give Zn(II) with 2 × hydroxylamine, at a net charge of +2", "ligand": {"name": "hydroxylamine", "as_a_neutral_molecule": "NH₂OH", "SMILES_without_its_movable_protons,_and_with_its_donors_numbered": "[NH2:1][O-:2]"}, "about": "An equilibrium in water at 25 °C and infinite dilution, of the sort that decides what wet etches, cleans and polishes dissolve and keep in solution. A complex here has one central atom, and is given in its lowest form found, with whatever number of bound waters that has. Ions and ligands are crossed to fill series, so many of these species would really precipitate, polymerise or react further, or form too slowly to be seen, and none of that is considered.", "series": ["Binding of NH₂OH, to give M(II) with 2 × hydroxylamine, at a net charge of +2", "Binding of L, with a charge of 0, to give Zn(II) with 2 × L, at a net charge of +2", "Binding of NH₂OH, to give Zn(II) with n × hydroxylamine, at a net charge of +2"], "method": {"solvent": "There are two models of the water, both inside a continuum. The fuller one gives each solute 12 explicit outer waters, beyond any that are bound to its centre. The other has no outer waters. The continuum has no hydrogen bonds, and hydrates small or highly charged ions too weakly, so without outer waters a reaction that neutralises charge is often too favourable by many powers of ten.", "structures": "The learned potential OrbMol-v2, with a cheap continuum and corrections from DFT, searched the number of bound waters, the donors, the protons' places, the shape and the conformation. The lowest forms were then relaxed in B3LYP-D4 by PySCF, in C-PCM water with SMD's radii, with def2-SVP on H to F, def2-TZVP on heavier atoms (less the main groups' f functions), and diffuse functions on N, chalcogens and halogens. They were ranked by their free energy in ωB97M-V, the main method, less 8 kJ/mol for each bound water, which is our estimate of its gain from outer waters. The lowest was given outer waters, as were any close second and any likely form with one or two more bound waters, which may last only among outer ones. The lowest of those was then taken, by that method and the potential's vibrations, or by DFT's own where those were in doubt. It's used in every method. The model with no outer waters uses the form from which that cluster was begun, which needn't be its own lowest. Except under its clusters, a species is described below as it is with no outer waters.", "outer_waters": "The learned potential searched about 250 arrangements of the outer waters on that form, and B3LYP-D4 relaxed the whole of the likeliest cluster in which the solute keeps its protons and ligands. Its vibrations are from one-sided differences of DFT's forces, less the potential's estimate of their anharmonic error. A solute X has the chemical potential of X(H₂O)₁₂, less that of (H₂O)₁₂ at a twelfth of the liquid's concentration. One minimum so stands for the liquid's many arrangements. Bound waters may come off as it relaxes, which leaves more than 12 outer ones, and those further ones are subtracted at water's own chemical potential. The solute's conformation isn't searched again among the waters, so it may keep an inner hydrogen bond that they would really open. A free ligand, or an ion with only water's ligands, usually has the mean of two or three independent searches. Any CCSD(T) value with outer waters is ωB97M-V's, plus what CCSD(T) changes in the reaction without them, in which each proton is for this counted as H₃O⁺ less H₂O. There is none if a species has another form among the waters.", "free_energies": "All methods share the terms for nuclear motion: a rigid rotor with B3LYP-D4's unscaled harmonic vibrations, from differences of its forces, with Grimme's free-rotor entropy for modes under about 100 cm⁻¹. Small imaginary wavenumbers, which waters' nearly free turns often give, count as real. The terms include the spin's multiplicity and the symmetry number, which for a complex and its clusters is that of its donors on the nearest ideal polyhedron, halved if it's chiral and its ligand isn't. A linear complex has the whole molecule's, if that is larger. Other forms, conformers and orbital degeneracy aren't counted. Solutes are at 1 mol/L, and water is the pure liquid.", "energies": "Final energies are single points by PySCF, in the def2-TZVPD basis with density fitting, in SMD's continuum of water at 25 °C, with SMD18's radii for Br and I and at least 2 Å for each metal. Elements past Kr have def2's scalar-relativistic core potentials, and there is no other relativity, no spin–orbit coupling and no counterpoise correction. The second continuum is C-PCM, with 1.2 times the van der Waals radii (1.32 Å for H, and at least 2.4 Å for metals) and no surface tensions. The values in a vacuum are on the same structures. There most ions with two or more negative charges don't bind their last electrons, which only the basis holds in. CCSD(T) is a composite estimate of its basis limit in a vacuum, with ωB97M-V's solvation energy added: Hartree–Fock in quadruple zeta, MP2's correlation extrapolated from triple and quadruple zeta (both by PySCF), and Psi4's DLPNO-CCSD(T) less its local MP2 in triple zeta, with its normal cut-offs, but for a tight one on pairs and looser ones on triples. The bases are jun-cc-pV(n+d)Z for H, B to F and Al to Cl, cc-pwCVnZ for the d block, and aug-cc-pwCVnZ less its highest diffuse shell for the heavier p block, with core potentials from Cu on. The d block's outer cores and the heavier p block's d shells are correlated, and other cores are frozen. On 14 small reactions of ours, the local approximation was 0.014 eV (0.6% of their mean size) from canonical CCSD(T) on average, and at most 0.04 eV (3%), and bound every complex a little too weakly.", "water": "With outer waters, a water molecule's chemical potential is the step from (H₂O)₁₂ to (H₂O)₁₃, by the means of about 16 searches of each. Without them, it's that of one molecule in the continuum, at 55.34 mol/L.", "properties": "Charges, spins and Wiberg's bond orders are of ωB97M-V's orbitals in SMD, in intrinsic atomic orbitals that are built on the free atoms' Hartree–Fock orbitals. The frontier levels are that calculation's too, where the lowest empty one is often a diffuse state, and the dipole is about the centre of mass.", "tests": "Of 464 species that were searched again with twice the starts, 13 came out over 14 kJ/mol lower with outer waters, which is 2.5 powers of ten in a constant, and 13 as much higher. The largest fall was 25 kJ/mol. Of 925 searches of outer waters on ions that had several, 1 ended over 25 kJ/mol above their middle one, or the lower of two. Such a stray is left out, but wouldn't be noticed in a complex with a ligand, which nearly always has only one. In 189 reactions with no outer waters, ωB97M-V/def2-QZVPPD was 2.9 kJ/mol from the main method on average (4.2% of their free energies' mean size). In 189 reactions with no outer waters, ωB97M-V by Psi4 was 0.9 kJ/mol from the main method on average (1.3% of their free energies' mean size).", "runs": "The runs below include those on rival forms, whose warnings needn't apply to the forms that are used."}, "doubts": ["Some of these results are doubtful; see the notes after them."], "results": [{"model": "with 12 outer waters", "equation": "[Zn(NH₂OH)(H₂O)₅]²⁺ + NH₂OH ⇌ [Zn(NH₂OH)₂(H₂O)₄]²⁺ + H₂O", "known_error": "Against 553 binding constants that were measured, or follow from measured constants, ωB97M-V's values with 12 outer waters were 2.5 powers of ten off on average (50% of their mean size), with a mean error of +1.8. The other methods' average misses were: PBE0-D3(BJ) 3.3, r²SCAN-D4 2.9, CCSD(T) 2.5 (on 131). Between like-charged cases that differ only in the ion or the ligand, the 2741 changes were off by 67% of their measured mean size, and 92% of the 1754 of a power of ten or more had the right sign. Within one oxidation state, the 2708 changes were off by 67% of their measured mean size, and 92% of the 1736 of a power of ten or more had the right sign. The check of ωB97M-V, whose marks were 2 powers of ten, 50% and 85%, was missed. For the 270 with a ligand that we class, like this one, as binding by one donor, the mean error was +0.3, with a standard deviation of 1.9. For the 78 with this case's charges, the mean error was +2.4, with a standard deviation of 1.8. For the 45 with this ion, the mean error was +2.7, with a standard deviation of 2.1. Too few have this ligand to give an error for those.", "scatter": "Independent searches of one solute's outer waters scatter by about 6 kJ/mol, which here is a standard deviation of about 1.5 in the value.", "log₁₀ K of binding": {"ωB97M-V": 3.8, "PBE0-D3(BJ)": 4.4, "r²SCAN-D4": 4.3, "CCSD(T)": 3.8}, "agreement": "The 4 methods agree in sign, and span 0.6, or 16% of ωB97M-V's value. They share the structures and the model of the water, whose errors aren't in that spread."}, {"model": "with no outer waters", "equation": "[Zn(NH₂OH)(H₂O)₅]²⁺ + NH₂OH ⇌ [Zn(NH₂OH)₂(H₂O)₄]²⁺ + H₂O", "known_error": "Against 553 binding constants that were measured, or follow from measured constants, ωB97M-V's values with no outer waters were 9.3 powers of ten off on average (185% of their mean size), with a mean error of +9.3. The other methods' average misses were: PBE0-D3(BJ) 10.0, r²SCAN-D4 10.1, LC-ωPBE-D3(BJ) 10.4, CCSD(T) 9.1 (on 188). Between like-charged cases that differ only in the ion or the ligand, the 2741 changes were off by 121% of their measured mean size, and 93% of the 1754 of a power of ten or more had the right sign. Within one oxidation state, the 2708 changes were off by 120% of their measured mean size, and 93% of the 1736 of a power of ten or more had the right sign. The check of ωB97M-V, whose marks were 2 powers of ten, 50% and 85%, was missed. For the 270 with a ligand that we class, like this one, as binding by one donor, the mean error was +6.9, with a standard deviation of 5.1. For the 78 with this case's charges, the mean error was +4.3, with a standard deviation of 3.5. For the 45 with this ion, the mean error was +8.0, with a standard deviation of 5.3. Too few have this ligand to give an error for those.", "log₁₀ K of binding": {"ωB97M-V": 1.7, "PBE0-D3(BJ)": 2.9, "r²SCAN-D4": 3.0, "LC-ωPBE-D3(BJ)": 2.7, "CCSD(T)": 1.6}, "agreement": "The 5 methods agree in sign, and span 1.4, or 82% of ωB97M-V's value. They share the structures and the model of the water, whose errors aren't in that spread.", "in_another_continuum": {"ωB97M-V in C-PCM": 1.3}}], "free_energy's_parts_kJ_per_mol": {"ωB97M-V energy in a vacuum": 4.9, "ωB97M-V SMD solvation": -37.1, "B3LYP-D4 nuclear motion, with spin and symmetry": 22.7, "total with no outer waters": -9.5, "ωB97M-V change to the model with outer waters": -12.3, "total with 12 outer waters": -21.8}, "species": [{"species": "[Zn(NH₂OH)(H₂O)₅]²⁺", "spin": "singlet", "coordination_number": 6, "shape": "octahedral", "opposite_each_other": ["H₂O and H₂O", "H₂O and H₂O", "H₂O and amine N of NH₂OH"], "bonds_to_the_centre": [{"donor": "amine N of NH₂OH", "B3LYP-D4_lengths_Å": [2.136], "ωB97M-V_bond_orders": [0.15]}, {"donor": "H₂O", "B3LYP-D4_lengths_Å": [2.132, 2.136, 2.143, 2.153, 2.154], "ωB97M-V_bond_orders": [0.11, 0.1, 0.11, 0.1, 0.1]}], "ωB97M-V_charges_e": {"Zn": 1.57, "NH₂OH": 0.12, "H₂O, on average": 0.06}, "the_ligands'_movable_protons_are_on": {"O on N": 1}, "most_positive_proton": {"on": "O", "ωB97M-V_charge_e": 0.436, "B3LYP-D4_bond_length_Å": 0.971}, "ωB97M-V_levels_eV": {"highest filled": -11.294, "lowest empty": 0.426}, "ωB97M-V_dipole_D": 1.39, "ωB97M-V_SMD_solvation_energy_kJ_per_mol": -867.9, "CCSD_T1_diagnostic": 0.0097, "B3LYP-D4_zero_point_energy_kJ_per_mol": 433.1, "symmetry_number": 4, "searched": {"relaxations by the learned potential": 528, "constitutions ranked by DFT": 43, "forms that DFT began to relax": 10}, "other_forms": [{"form": "[Zn(NH₂OH)(H₂O)₄]²⁺", "spin": "singlet", "shape": "trigonal bipyramidal", "donors": {"amine N of NH₂OH": 1, "H₂O": 4}, "the_ligands'_movable_protons_are_on": {"O on N": 1}, "free_energy_above_it_with_no_outer_waters_kJ_per_mol": {"ωB97M-V": 8.2, "PBE0-D3(BJ)": 4.9, "r²SCAN-D4": 10.8, "LC-ωPBE-D3(BJ)": 2.2}}], "its_clusters_with_outer_waters": [{"hydrogen_bonds_given_to_the_outer_waters": 11, "hydrogen_bonds_taken_from_them": 6, "ωB97M-V_charge_on_them_e": 0.47, "B3LYP-D4_bonds_to_the_centre_Å": {"amine N of NH₂OH": [2.147], "H₂O": [2.126, 2.142, 2.173, 2.173, 2.189]}, "ωB97M-V_chemical_potential_less_that_with_no_outer_waters_kJ_per_mol": -16.1}]}, {"species": "NH₂OH", "spin": "singlet", "the_ligands'_movable_protons_are_on": {"O on N": 1}, "most_positive_proton": {"on": "O", "ωB97M-V_charge_e": 0.421, "B3LYP-D4_bond_length_Å": 0.969}, "ωB97M-V_most_negative_donor's_charge_e": -0.55, "ωB97M-V_levels_eV": {"highest filled": -10.035, "lowest empty": 1.509}, "ωB97M-V_dipole_D": 0.78, "ωB97M-V_SMD_solvation_energy_kJ_per_mol": -21.9, "CCSD_T1_diagnostic": 0.0104, "B3LYP-D4_zero_point_energy_kJ_per_mol": 104.1, "symmetry_number": 1, "searched": {"relaxations by the learned potential": 132, "constitutions ranked by DFT": 2, "forms that DFT began to relax": 3}, "its_clusters_with_outer_waters": [{"hydrogen_bonds_given_to_the_outer_waters": 2, "hydrogen_bonds_taken_from_them": 2, "ωB97M-V_charge_on_them_e": -0.06, "ωB97M-V_chemical_potential_less_that_with_no_outer_waters_kJ_per_mol": 6.5}, {"hydrogen_bonds_given_to_the_outer_waters": 2, "hydrogen_bonds_taken_from_them": 2, "ωB97M-V_charge_on_them_e": -0.05, "ωB97M-V_chemical_potential_less_that_with_no_outer_waters_kJ_per_mol": 9.8}, {"hydrogen_bonds_given_to_the_outer_waters": 1, "hydrogen_bonds_taken_from_them": 2, "ωB97M-V_charge_on_them_e": -0.06, "ωB97M-V_chemical_potential_less_that_with_no_outer_waters_kJ_per_mol": 15.2}]}, {"species": "[Zn(NH₂OH)₂(H₂O)₄]²⁺", "spin": "singlet", "coordination_number": 6, "shape": "octahedral", "opposite_each_other": ["H₂O and H₂O", "H₂O and O on N of NH₂OH", "H₂O and amine N of NH₂OH"], "bonds_to_the_centre": [{"donor": "O on N of NH₂OH", "B3LYP-D4_lengths_Å": [2.083], "ωB97M-V_bond_orders": [0.13]}, {"donor": "amine N of NH₂OH", "B3LYP-D4_lengths_Å": [2.143], "ωB97M-V_bond_orders": [0.16]}, {"donor": "H₂O", "B3LYP-D4_lengths_Å": [2.141, 2.144, 2.147, 2.201], "ωB97M-V_bond_orders": [0.11, 0.1, 0.11, 0.09]}], "ωB97M-V_charges_e": {"Zn": 1.55, "NH₂OH, on average": 0.08, "H₂O, on average": 0.07}, "the_ligands'_movable_protons_are_on": {"O on N": 1, "amine N": 1}, "most_positive_proton": {"on": "O", "ωB97M-V_charge_e": 0.436, "B3LYP-D4_bond_length_Å": 0.971}, "ωB97M-V_levels_eV": {"highest filled": -10.46, "lowest empty": 0.391}, "ωB97M-V_dipole_D": 9.6, "ωB97M-V_SMD_solvation_energy_kJ_per_mol": -896.1, "CCSD_T1_diagnostic": 0.0104, "B3LYP-D4_zero_point_energy_kJ_per_mol": 486.1, "symmetry_number": 1, "searched": {"relaxations by the learned potential": 660, "constitutions ranked by DFT": 90, "forms that DFT began to relax": 13}, "other_forms": [{"form": "[Zn(NH₂OH)₂(H₂O)₃]²⁺", "spin": "singlet", "shape": "trigonal bipyramidal", "donors": {"amine N of NH₂OH": 1, "O on N of NH₂OH": 1, "H₂O": 3}, "the_ligands'_movable_protons_are_on": {"O on N": 1, "amine N": 1}, "free_energy_above_it_with_no_outer_waters_kJ_per_mol": {"ωB97M-V": 12.0, "PBE0-D3(BJ)": 10.7, "r²SCAN-D4": 17.0, "LC-ωPBE-D3(BJ)": 7.4}}, {"form": "[Zn(NH₂OH)₂(H₂O)₄]²⁺", "spin": "singlet", "shape": "octahedral", "donors": {"O on NH of NH₂OH": 1, "amine N of NH₂OH": 1, "H₂O": 4}, "the_ligands'_movable_protons_are_on": {"O on N, bound to the centre": 1, "O on N": 1}, "free_energy_above_it_with_no_outer_waters_kJ_per_mol": {"ωB97M-V": 19.9, "PBE0-D3(BJ)": 23.8, "r²SCAN-D4": 24.7, "LC-ωPBE-D3(BJ)": 24.3}}], "B3LYP-D4_harmonic_wavenumbers_cm⁻¹": "109i 48 71 80 84 97 106 109 121 127 130 136 148 164 206 210 228 245 265 286 292 321 346 377 391 397 415 417 508 545 550 552 567 777 1005 1062 1198 1206 1207 1314 1521 1541 1576 1580 1582 1585 1587 1602 1620 3254 3297 3407 3449 3451 3522 3745 3747 3748 3750 3821 3824 3825 3825", "B3LYP-D4_atoms_Å": "Zn 0.000 0.000 0.000; N 1.948 -0.006 0.894; O 2.663 1.176 0.558; H 2.525 -0.797 0.589; H 1.909 -0.052 1.917; N 0.406 2.117 -2.006; O 0.433 1.938 -0.630; H -0.537 2.388 -2.326; H 1.060 2.861 -2.292; O -0.370 -1.974 0.743; O -1.866 0.003 -1.061; O -1.047 0.770 1.706; O 0.791 -0.714 -1.926; H 1.994 1.684 0.024; H 0.669 1.241 -2.496; H -1.282 -2.280 0.609; H 0.191 -2.664 0.352; H -2.079 -0.809 -1.550; H -2.637 0.170 -0.494; H -0.819 0.345 2.549; H -0.911 1.720 1.852; H 0.226 -1.324 -2.428; H 1.671 -1.124 -1.913", "its_clusters_with_outer_waters": [{"hydrogen_bonds_given_to_the_outer_waters": 10, "hydrogen_bonds_taken_from_them": 5, "ωB97M-V_charge_on_them_e": 0.38, "B3LYP-D4_bonds_to_the_centre_Å": {"O on N of NH₂OH": [2.1], "amine N of NH₂OH": [2.193], "H₂O": [2.115, 2.122, 2.175, 2.201]}, "ωB97M-V_chemical_potential_less_that_with_no_outer_waters_kJ_per_mol": -26.9}], "the_first_cluster's_B3LYP-D4_atoms_Å": "Zn 0.000 0.000 0.000; N 2.012 -0.139 0.863; O 2.938 0.629 0.093; H 2.370 -1.099 0.865; H 2.071 0.197 1.830; N 0.596 2.074 -2.117; O 0.772 1.798 -0.762; H -0.385 2.404 -2.279; H 1.264 2.825 -2.393; O -0.285 -1.957 0.752; O -1.963 0.207 -0.912; O -0.874 0.792 1.764; O 0.530 -0.796 -1.982; H 2.313 1.212 -0.429; H 0.752 1.216 -2.669; H -1.157 -2.373 0.557; H 0.414 -2.572 0.416; H -2.079 -0.534 -1.554; H -2.640 0.055 -0.212; H -0.398 0.469 2.579; H -0.897 1.785 1.837; H -0.129 -1.468 -2.247; H 1.423 -1.209 -2.013; O 3.140 -1.593 -1.687; H 3.394 -0.767 -1.227; H 3.802 -1.737 -2.380; O 1.748 -3.500 -0.191; H 2.300 -3.896 0.500; H 2.345 -2.896 -0.686; O -0.860 3.474 2.070; H -1.592 3.932 1.628; H -0.045 3.773 1.596; O -2.145 2.708 -2.024; H -2.245 1.801 -1.651; H -2.672 2.712 -2.837; O 2.306 4.367 -2.083; H 2.154 4.414 -1.115; H 3.261 4.233 -2.180; O -1.910 -2.151 -2.305; H -2.453 -2.413 -3.063; H -2.313 -2.580 -1.516; O -2.838 -2.810 0.222; H -3.218 -3.593 0.648; H -3.214 -2.029 0.688; O 1.432 3.972 0.621; H 1.159 3.159 0.112; H 2.204 3.664 1.144; O 3.566 2.639 1.915; H 3.566 1.942 1.221; H 4.466 2.999 1.929; O -3.354 -0.341 1.377; H -4.118 0.149 1.716; H -2.550 0.094 1.750; O 0.406 -0.080 3.947; H 0.624 -1.020 3.856; H 1.279 0.384 4.021; O 2.758 1.278 4.179; H 3.488 0.689 4.421; H 3.078 1.768 3.384"}], "notes_on_the_results": {"doubts": ["[Zn(NH₂OH)(H₂O)₅]²⁺: It has an imaginary wavenumber of 142i cm⁻¹, which was counted as real, so it may not be a minimum.", "[Zn(NH₂OH)₂(H₂O)₄]²⁺: It has an imaginary wavenumber of 109i cm⁻¹, which was counted as real, so it may not be a minimum."]}, "run_times": ["a search by a learned potential (OrbMol-v2, with a cheap continuum), with single points by B3LYP-D4 in C-PCM water in PySCF, 3 runs (3 to 24 atoms): 18 to 287 s each on 8 vCPUs (AMD EPYC).", "relaxation of the likeliest forms by B3LYP-D4 in C-PCM water, in PySCF, 7 runs (20 to 23 atoms): 121 to 738 s each on 8 vCPUs (AMD EPYC, Intel Xeon).", "a search by a learned potential (OrbMol-v2, with a cheap continuum), with single points and forces by B3LYP-D4 in C-PCM water in PySCF, 2 runs (21 atoms): 314 to 400 s each on 8 vCPUs (AMD EPYC).", "relaxation of the likeliest forms by B3LYP-D4 in C-PCM water, in PySCF, 2 runs (3 to 5 atoms): 17 to 33 s each on 4 vCPUs (AMD EPYC).", "vibrations by B3LYP-D4 in C-PCM water, in PySCF, 2 runs (3 to 5 atoms): 5 to 11 s each on 4 vCPUs (AMD EPYC).", "def2-TZVPD single points in PySCF, in four functionals in SMD water, and in ωB97M-V also in C-PCM and a vacuum, 16 runs (3 to 23 atoms): 11 to 613 s each on 4 vCPUs (AMD EPYC, Intel Xeon).", "vibrations by B3LYP-D4 in C-PCM water, in PySCF, 5 runs (18 to 23 atoms): 241 to 456 s each on 16 vCPUs (AMD EPYC, Intel Xeon).", "a search of outer waters by a learned potential (OrbMol-v2, with a cheap continuum), 5 runs (41 to 59 atoms): 557 to 1,249 s each on 32 vCPUs (AMD EPYC).", "relaxation with outer waters by B3LYP-D4 in C-PCM water, in PySCF, 5 runs (41 to 59 atoms): 406 to 671 s each on 16 vCPUs (AMD EPYC).", "vibrations with outer waters by B3LYP-D4 in C-PCM water, in PySCF, 8 runs (41 to 59 atoms): 809 to 2,387 s each on 32 vCPUs (AMD EPYC, Intel Xeon).", "def2-TZVPD single points in PySCF, in three functionals in SMD water, 2 runs (57 to 59 atoms): 739 to 760 s each on 32 vCPUs (AMD EPYC).", "def2-TZVPD single points in PySCF, in three functionals in SMD water, 3 runs (41 atoms): 702 to 901 s each on 8 vCPUs (AMD EPYC, Intel Xeon).", "a search by a learned potential (OrbMol-v2, with a cheap continuum), with single points by B3LYP-D4 in C-PCM water in PySCF (23 atoms): 268 s on 16 vCPUs (AMD EPYC).", "a search by a learned potential (OrbMol-v2, with a cheap continuum), with single points and forces by B3LYP-D4 in C-PCM water in PySCF, 2 runs (23 atoms): 450 to 494 s each on 16 vCPUs (AMD EPYC)."]}